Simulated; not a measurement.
{"formula": "Co2S3", "space_group": "Pbcn", "property": "band gap", "method": {"name": "HSE06, without phonons or spin–orbit coupling, but for the values that name the coupling", "program": "dft", "known_error": "In our tests on eight compounds of Cr, Fe, Co or Ni without moments, HSE06's gap was always wider than the measured one, by 0.5 to 2.3 eV, about as much as it lay above plain r²SCAN's."}, "notes": ["If this gap lies between the filled and the empty d levels of Co, HSE06 may overstate it, since in pyrite it sets such levels over 1 eV farther apart than GW does (Zhang and Jiang, 2021, Front. Chem. 9, 747972).", "The change that spin–orbit coupling makes to the gap is from HSE06 made self-consistent with it."], "caution": "The crystal's structure or ground state is in some doubt; see the notes after the results.", "structure": {"cell": {"a": 8.127, "b": 5.704, "c": 5.83}, "sites": [["Co", "8d", 0.1052, 0.2487, 0.0342], ["S", "4c", 0, 0.5482, 0.25], ["S", "8d", 0.1524, 0.1099, 0.3967]], "relaxed_in": "r²SCAN", "starting_structure": "a calculated one from the Open Quantum Materials Database"}, "values": {"band_gap_eV": 0.8, "gap_type": "direct", "valence_top_at": "Γ", "conduction_bottom_at": "Γ", "least_direct_gap_eV": 0.8, "band_gap_with_spin_orbit_eV": 0.78, "least_direct_gap_with_spin_orbit_eV": 0.78}, "ground_state": {"method": "r²SCAN", "program": "dft", "energy_above_hull_meV_per_atom": 46, "band_gap_eV": 0.07, "magnetic_order": "none"}, "notes_on_the_results": {"notes": ["The remaining notes are on the crystal's structure and ground state.", "Another structure of this formula, one from the Materials Project in space group R-3c, lies 22 meV per atom below the crystal."]}, "run_times": {"this_property": ["HSE06 single point with band energies, 6 runs (20 atoms): from 23 s (24 k-points, bands at 4 k-points) to 38 s (64 k-points, bands at 4 k-points) on 16 vCPUs (AMD EPYC), summing to 3.0 min.", "HSE06 single point, 3 runs (20 atoms): from 19 s (24 k-points) to 35 s (64 k-points) on 16 vCPUs (AMD EPYC), summing to 76 s.", "r²SCAN+SOC single point with band energies (20 atoms, 96 k-points, with a search for the band edges over many further k-points): 23 s on 16 vCPUs (AMD EPYC).", "HSE06+SOC single point (20 atoms, 36 k-points): 2.8 min on 16 vCPUs (AMD EPYC).", "HSE06+SOC single point with band energies (20 atoms, 36 k-points, bands at 5 k-points): 2.4 min on 32 vCPUs (AMD EPYC).", "Together these used 3.3 vCPU-hours."]}}